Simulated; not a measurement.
{"fragment": "tailed-C7", "formula": "C7", "abbreviations": {"tailed-C7": "a ring of six bare carbon atoms with a seventh on it, C7"}, "face": "Mo(321)", "about": "Part of a survey of atoms and small clusters of C, B, Si and P, some with N or O, which a precursor or co-reactant might leave in the thermal atomic layer deposition of Mo on itself. The slab was cut from the crystal at rev-vdW-DF2's lattice (a = 3.149 Å), and is 8.2 Å thick, with its lowest 45% of atoms held. It has narrow (110) terraces, between close-packed steps. In rev-vdW-DF2's tests of this slab with Cl, CO and an adatom, a finer k-mesh than the energies' moved an energy of adsorption by up to 0.02 eV (0.9%), a wider cell (where the site was the same) by 0.010 eV (0.5%), and more held layers by 0.007 eV (0.4%), where the percentages are of those energies' mean size.", "method": "Plane-wave PAW DFT. rev-vdW-DF2 made the structures and vibrations, from starts that learned potentials proposed, and r²SCAN+rVV10, optB88-vdW and RPBE are single points on those structures. optB88-vdW is close kin to rev-vdW-DF2, so their agreement shows little, and RPBE has no dispersion, so it binds large fragments too weakly. A star marks what is adsorbed. Each fragment is alone in its cell on a clean face, where a film that grows is crowded and rough. Energies are electronic, with no zero-point energy unless they say so. The slab is Mo66, with its lowest 30 atoms held, in a cell of 1.11 nm² by 22.5 Å, with a dipole correction. Its k-mesh is 2×2 shifted for structures and 3×3 for energies, which are extrapolated from a Gaussian smearing of 0.2 eV. Each energy had a search for lower electronic states. rev-vdW-DF2's also tested for a magnet, and the other methods have spin only where it found one. Free molecules and solids were relaxed in rev-vdW-DF2 too, in cells and meshes of their own, and each method has one cutoff for them and the slab. Atoms count as bonded within 1.22 times the sum of their covalent radii plus 0.1 Å, and hollows of different stacking aren't told apart. Wavenumbers are with the slab held still, so by the reduced mass the stretch of a bond to one of its atoms is too low, by up to about half where that atom is much the lighter.", "search": "The learned potential PET-MAD relaxed 112 starts, which were made by docking it at random sites. It then tried 96 changes to the lowest. Another learned potential relaxed 144 more starts. DFT relaxed 2 of the proposed structures.", "known_errors": ["Against 9 binding energies of H, O and small molecules on Ru, Rh and Ir, derived from measurements, the mean absolute error was 0.33 eV (29% of the mean size) in rev-vdW-DF2, 0.49 (43%) in r²SCAN+rVV10, 0.33 (29%) in optB88-vdW and 0.29 (25%) in RPBE. In rev-vdW-DF2, all of them were too strong. RPBE's error is mostly that of NH₃ and two alkanes, which it binds too weakly or not at all. In rev-vdW-DF2, 7 differences between them of over 0.2 eV (0.61 on average) were 25% off, and 100% had the right sign. So rev-vdW-DF2 missed our pass mark (0.2 eV and 25%, with differences under 50% off and 85% right in sign). Trends between faces are barely tested. No measured case had a halogen, a precursor or a large ligand, or was on Mo or a compound.", "No measured case had B, Si, P, a bare cluster or a C–C scission, and the error in an energy of formation grows with each atom.", "A random 75 early fragments were searched again, about three times as hard and from another seed. In rev-vdW-DF2 that found a state over 0.1 eV lower (3% of a mean formation energy) in 6 of them, by at most 0.8 eV. The larger ones among them had had about 50 to 65 starts on PET-MAD, where later ones have 112."], "first_starts_that_became_something_else_on_PET-MAD": {"cyclo[CCCCCCC]*": 2}, "formation_energy_eV": {"reaction": "7 CH4(g) → tailed-C7* + 14 H2(g)", "rev-vdW-DF2": 8.83, "r²SCAN+rVV10": 9.85, "optB88-vdW": 9.26, "RPBE": 11.23, "range": "2.40 eV, 25% of their mean size (1.02 eV without RPBE)", "signs": "agree"}, "formation_energy_per_atom_eV": {"rev-vdW-DF2": 1.26, "r²SCAN+rVV10": 1.41, "optB88-vdW": 1.32, "RPBE": 1.6}, "in_rev-vdW-DF2": {"bonded": "C to 4 Mo (×2); C to 3 Mo (×5)", "bonds_to_the_slab_Å": {"C1–Mo(s)": [2.15, 2.18, 2.25, 2.36], "C2–Mo(s)": [2.38, 2.52, 2.57], "C3–Mo(s)": [2.21, 2.23, 2.38], "C4–Mo(s)": [2.2, 2.2, 2.35], "C5–Mo(s)": [2.19, 2.28, 2.33], "C6–Mo(s)": [2.19, 2.23, 2.39], "C7–Mo(s)": [2.25, 2.42, 2.45, 2.63]}, "own_bonds_Å": {"C1–C2": 1.47, "C2–C3": 1.49, "C3–C4": 1.45, "C4–C5": 1.47, "C5–C6": 1.46, "C2–C7": 1.5, "C6–C7": 1.48}, "bader_charge_e": -3.44, "bader_charges_e": {"C1": -0.88, "C2": -0.12, "C3": -0.5, "C4": -0.5, "C5": -0.48, "C6": -0.53, "C7": -0.44}, "work_function_eV": {"clean": 4.45, "with_it": 4.61}, "d_band_centre_of_the_bonded_atoms_when_clean_eV": -0.19, "largest_move_of_a_slab_atom_Å": 0.21, "wavenumbers_cm-1": "218 252 305 340 393 434 452 483 517 541 559 602 611 767 824 873 928 985 1055 1092 1102", "poses_and_their_eV_above_it_on_the_structures_mesh": [["C to 4 Mo (×2); C to 3 Mo (×5)", 0.0], ["C to 3 Mo (×3); C to 2 Mo (×4)", 0.23]], "structure_Å": "C1 0.00 0.00 0.20; C2 -0.32 1.33 0.73; C3 0.77 2.32 0.95; C4 0.46 3.72 1.16; C5 -0.92 4.18 0.98; C6 -1.95 3.24 0.57; C7 -1.74 1.77 0.57; Mo(s) -1.21 0.73 -1.55; Mo(s) 0.89 -1.13 -1.44; Mo(s) 1.83 1.22 -0.67; Mo(s) -1.22 -1.76 0.05; Mo(s) -0.27 3.14 -0.83; Mo(s) 2.55 3.64 0.07; Mo(s) 0.66 5.65 0.10; Mo(s) -2.29 5.12 -0.58; Mo(s) -3.19 2.71 -1.41; Mo(s) -3.17 0.11 0.07"}, "run_times": ["a search for a fragment's poses with the learned potential PET-MAD (73 atoms): 313 s on 16 vCPUs (Intel Xeon).", "relaxations with a learned potential, and not DFT (73 atoms): 20 s on one shared H100.", "rev-vdW-DF2 relaxation of a slab, 3 runs (66 to 73 atoms): 29 to 158 s each on 16 vCPUs (AMD EPYC, Intel Xeon).", "rev-vdW-DF2 single point on a slab, with a search for lower electronic states, 3 runs (66 to 73 atoms): 15 to 296 s each on 16 vCPUs (AMD EPYC).", "r²SCAN+rVV10 single point on a slab, with a search for lower electronic states, 2 runs (66 to 73 atoms): 109 to 142 s each on 16 vCPUs (AMD EPYC).", "optB88-vdW single point on a slab, with a search for lower electronic states, 2 runs (66 to 73 atoms): 31 to 56 s each on 16 vCPUs (AMD EPYC).", "RPBE single point on a slab, with a search for lower electronic states, 2 runs (66 to 73 atoms): 29 to 58 s each on 16 vCPUs (AMD EPYC, Intel Xeon).", "rev-vdW-DF2 force constants of an adsorbate by finite differences in the DFT code, 2 runs (73 atoms): 240 to 286 s each on 16 vCPUs (AMD EPYC)."]}